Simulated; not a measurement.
{"formula": "BiIn2SbO8", "space_group": "Cmmm", "property": "refractive index and optical absorption", "method": {"name": "r²SCAN by independent particles, moved to HSE06's gap, without excitons, local fields, phonons or spin–orbit coupling", "program": "dft", "known_error": "In our tests on 54 crystals with direct gaps over 1.2 eV, it missed the refractive index measured below the gap by 3% on average, while Abbe numbers were about a quarter too high, and absorption near the edge was often only half the measured."}, "notes": ["The onsets share the error of HSE06's gap. In our tests on 31 oxides and halides of Zn, Cd, Ga, In, Ge, Sn or Sb, HSE06's gap was nearly always narrower than the measured one, by 0.55 eV on average.", "The remaining notes are on the crystal's structure and ground state.", "The gap of an oxide of Zn, Cd, In or tetravalent Sn in r²SCAN is often half the real one."], "caution": "Some of these results are doubtful; see the notes after them.", "structure": {"cell": {"a": 6.72, "b": 6.997, "c": 6.54}, "sites": [["Bi", "2a", 0, 0, 0], ["In", "4l", 0, 0.5, 0.2563], ["Sb", "2d", 0, 0, 0.5], ["O", "4g", 0.3039, 0, 0], ["O", "4h", 0.2911, 0, 0.5], ["O", "8n", 0, 0.1865, 0.2625]], "relaxed_in": "r²SCAN", "starting_structure": "a calculated one from the Alexandria database"}, "values": {"refractive_index_at_long_wavelengths": 2.13, "electronic_permittivity": 4.54, "refractive_index_at_589_nm": 2.34, "refractive_index_at_589_nm_by_polarisation": {"along a": 2.42, "along b": 2.32, "along c": 2.29}, "birefringence_at_long_wavelengths": 0.128, "birefringence_at_589_nm": 0.13, "abbe_number": null, "onset_of_direct_absorption_at_1_per_μm_eV": 1.99, "onset_above_band_gap_eV": 0.66, "onset_of_direct_absorption_at_10_per_μm_eV": 3.09, "direct_absorption_at_589_nm_per_μm": 2.0, "efficiency_of_an_ideal_solar_cell_0.5_μm_thick_by_direct_absorption_percent": 14.5}, "ground_state": {"method": "r²SCAN", "program": "dft", "energy_above_hull_meV_per_atom": 31, "magnetic_order": "none"}, "notes_on_the_results": {"notes": ["Every transition is moved up by 1.02 eV, which makes the least direct gap 1.33 eV, as in HSE06. That is also its band gap.", "The transition across r²SCAN's least direct gap, at Γ, is forbidden or nearly so: its Kane energy 2|p|²/m is under 0.01 eV. The first transition at that point whose mean Kane energy is 1 eV or more lies 0.64 eV higher.", "Direct absorption that is under 1 per μm, but can still matter in a thick piece, begins at the least direct gap of 1.33 eV.", "Some polarisation reaches 1 per μm at 1.96 eV, and at 2.44 eV all of them do, a spread of 0.48 eV. By axis, it is first reached at 2.11 eV along a, 1.96 eV along b and 2.44 eV along c.", "Up to 8 eV, the mean ε₂, smoothed, has peaks of 2.7 at 4.0 eV and 3.1 at 6.6 eV.", "Light of 589 nm lies above the direct gap, so the index there is the real part of a complex one, which we haven't tested and which can change fast with the wavelength. The mean index rises by 0.0346 from 656 to 486 nm, for an Abbe number of 38.8, which doesn't count, since the crystal absorbs at or near those wavelengths.", "Sunlight (AM1.5G) offers 35.3 mA/cm² above the band gap of 1.33 eV, of which a film 500 nm thick on a mirror, with no reflection at its front, absorbs 15.5. With only the radiative loss of a perfect absorber with that gap, a film's efficiency would be 14.5%. That is as uncertain as the absorption near the edge.", "The shift exceeds the gap that it corrects, so the strength of the absorption near the edge is uncertain. If p, d or f levels of Bi and Sb form a band edge, spin–orbit coupling mixes them, which can brighten a weak or forbidden transition, though not one that parity forbids, and can shrink the spread between polarisations."]}, "run_times": {"this_property": ["HSE06 single point with band energies (12 atoms, 108 k-points, bands at 3 k-points): 30 s on 16 vCPUs (AMD EPYC).", "r²SCAN single point with independent-particle optics, 2 runs (12 atoms, 216 k-points): 16 s (1 k-point for the optics, 15 empty bands) and 3.3 min (35 empty bands) on 4 vCPUs (AMD EPYC).", "Together these used 22 vCPU-minutes."]}}